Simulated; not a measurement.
{"formula": "YSc2Al", "space_group": "Immm", "property": "orbital make-up of the electronic states", "method": {"name": "r²SCAN, with Löwdin's projections of the states", "program": "our DFT code", "known_error": "In our tests on 61 crystals, our DFT code and VASP agreed within 0.05 eV on a centre and 1 point on a share nine times in ten, but another choice of orbitals often changes a share by 10 to 60% of itself, and typically moves a centre by 0.1 eV, or by 0.3 for an early metal's d and 0.7 for a metal's p."}, "notes": ["Our DFT code projects the states on free atoms' orbitals, made orthogonal by Löwdin's method, and our own script averages over energy, so counts and shares are approximate.", "A shell's centre is the mean energy of the middle 80% of its filled states, over all its element's atoms, and its marks are the means around their 10% and 90% points. Its count includes its share of the bonds, so a formally empty shell has one too.", "Energies are from the Fermi level, and states are counted down to −17 eV. A shell may have gaps between its marks, so its centre is a mean and needn't be a level. Weight in a distant band can pull a mark far out, and the centre too.", "Densities of states are of both spins, and are converged to about 5%, except beside narrow peaks and in dips. Those at the Fermi level are averaged over about 0.1 eV, so beside a steep edge they take in its tail.", "The rest of the states lies in shells that aren't named, such as most elements' outer s, or in no orbital, as between the atoms. Most metals' empty p shells aren't projected on, so their neighbours' counts and shares take in part of that weight.", "The d shells of Y and Sc are wide enough to take in part of the neighbours' states, so their weight in the filled states and at the Fermi level can be too high."], "structure": {"cell": {"a": 3.531, "b": 5.135, "c": 10.733}, "sites": [["Y", "2a", 0, 0, 0], ["Sc", "4j", 0.5, 0, 0.2817], ["Al", "2c", 0.5, 0.5, 0]], "relaxed_in": "r²SCAN", "starting_structure": "a calculated one from the Alexandria database"}, "values": {"filled_shells": {"Y 4d": {"electrons_per_atom": 2.2, "centre_eV": -1.32, "lower_mark_eV": -3.8, "upper_mark_eV": -0.2}, "Sc 3d": {"electrons_per_atom": 1.8, "centre_eV": -0.92, "lower_mark_eV": -2.6, "upper_mark_eV": -0.2}, "Al 3p": {"electrons_per_atom": 2.5, "centre_eV": -1.93, "lower_mark_eV": -3.8, "upper_mark_eV": -0.5}}, "states_at_the_fermi_level_per_eV_per_atom": 1.03, "mean_states_per_eV_per_atom_in_ranges_from_the_fermi_level": {"−1.5 to 0 eV": 0.97, "−0.3 to 0 eV": 0.92, "0 to 0.3 eV": 0.92, "0 to 1.5 eV": 1.16}, "shares_at_the_fermi_level_percent": {"Sc 3d": 53, "Y 4d": 30, "Al 3p": 7, "the rest": 10}, "states_at_the_fermi_level_per_eV_per_atom_of_its_element": {"Y 4d": 1.22, "Sc 3d": 1.08, "Al 3p": 0.3}}, "ground_state": {"method": "r²SCAN", "program": "our DFT code", "energy_above_hull_meV_per_atom": 47, "magnetic_order": "none"}, "notes_on_the_results": {"notes": ["Within 1.5 eV of the Fermi level the density of states, per eV and atom and averaged over about 0.1 eV, is highest (2.34) at +1.40 eV. Within 1.5 eV of the Fermi level it is lowest (0.61) at +0.35 eV."]}, "run_times": {"this_property": ["Our DFT code, r²SCAN single point with density of states (4 atoms, 11×11×11 k-mesh, 20×20×20 k-mesh for the density of states): 24 s on 16 vCPUs (AMD EPYC)."]}}